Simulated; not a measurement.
{"series": "Hf0.5Zr0.5O2 with 4 X on cation sites and 2 anion vacancies, in a cell of 32 formula units, as a (111) film at +2% strain", "what_changes": "the element X", "about": "These values are gathered from the members' own records, and the series may have further members that aren't given here. A pair of members is compared in the methods that have both. The methods disagree on it if two put it in opposite orders, each by more than any stated margin, and it's otherwise too close to tell if one is within that margin. Signs are counted likewise. A percentage is null where the mean size is within the margin. Agreement between methods doesn't show that they're right.", "quantities": [{"quantity": "the monoclinic (P2₁/c) phase's energy over that of the polar phase in the film's named orientation, in meV per formula unit"}, {"quantity": "the tetragonal (P4₂/nmc) phase's energy over that of the polar phase in the film's named orientation, in meV per formula unit"}, {"quantity": "the best-oriented polar phase's energy over that of the polar phase in the film's named orientation, in meV per formula unit"}, {"quantity": "the polar phase's gap, in eV", "methods_and_checks": ["DFT, from structures that the learned potential PET-MAD proposed. Each semilocal functional has its own relaxations, and any other method is a single point on those of r²SCAN+rVV10. A film is a bulk cell, strained from its own composition's stress-free polar phase. The gap counts a defect's level. The nearest checks against measurements follow. The HSE06 gap, against a film of Hf0.5Zr0.5O2: 6% too high on 1 value (mark 10%). This met our marks."], "agreement": {"margin": 0.03, "all methods": {"on_each_pair's_order": {"agree": 4, "disagree": 0, "too_close_to_tell": 6}}, "PBEsol against r²SCAN+rVV10": {"on_each_pair's_order": {"agree": 6, "disagree": 0, "too_close_to_tell": 4}, "mean_difference": -0.444, "mean_absolute_difference_as_percent_of_the_mean_size": 10.7}, "HSE06 against r²SCAN+rVV10": {"on_each_pair's_order": {"agree": 4, "disagree": 0, "too_close_to_tell": 6}, "mean_difference": 1.13, "mean_absolute_difference_as_percent_of_the_mean_size": 27.2}, "r²SCAN against r²SCAN+rVV10": {"on_each_pair's_order": {"agree": 2, "disagree": 0, "too_close_to_tell": 4}, "mean_difference": 0.045, "mean_absolute_difference_as_percent_of_the_mean_size": 1.1}, "LDA against r²SCAN+rVV10": {"on_each_pair's_order": {"agree": 2, "disagree": 0, "too_close_to_tell": 1}, "mean_difference": -0.473, "mean_absolute_difference_as_percent_of_the_mean_size": 11.4}}}, {"quantity": "the barrier to uniform reversal across the cation planes, in meV per formula unit"}, {"quantity": "the barrier on the lowest free path found, in meV per formula unit"}, {"quantity": "the polarisation that reverses across the cation planes, in μC/cm²", "methods_and_checks": ["DFT, from structures that the learned potential PET-MAD proposed. Each semilocal functional has its own relaxations, and any other method is a single point on those of r²SCAN+rVV10. A film is a bulk cell, strained from its own composition's stress-free polar phase. The nearest checks against measurements follow, for r²SCAN+rVV10. The polarisation by the tetragonal route, against spontaneous ones inferred from Y-doped HfO2 films: 12% off on 3 values (mark 20%). This met our marks. That polarisation, against √3 times the remanent one of (111) HfO2 films with Ce, Y or Zr: 2.1 times as large on 5 values (mark 20%); the changes are 46% off; 2 of 2 go the right way. This missed our marks. A remanent value counts only the part of a film that is polar and switches."], "agreement": {"margin": 0.3, "all methods": {"on_each_pair's_order": {"agree": 4, "disagree": 1, "too_close_to_tell": 1}}, "PBEsol against r²SCAN+rVV10": {"on_each_pair's_order": {"agree": 5, "disagree": 0, "too_close_to_tell": 1}, "mean_difference": 0.0, "mean_absolute_difference_as_percent_of_the_mean_size": 0.3}, "r²SCAN against r²SCAN+rVV10": {"on_each_pair's_order": {"agree": 2, "disagree": 0, "too_close_to_tell": 1}, "mean_difference": 0.767, "mean_absolute_difference_as_percent_of_the_mean_size": 1.0}, "LDA against r²SCAN+rVV10": {"on_each_pair's_order": {"agree": 0, "disagree": 1}, "mean_difference": 2.6, "mean_absolute_difference_as_percent_of_the_mean_size": 4.2}}}]}